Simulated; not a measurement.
{"formula": "Ni2O(PO4)", "space_group": "Pnma", "property": "Bader charges", "method": {"name": "r²SCAN+U (U = 2.4 eV on Ni), with Bader's analysis of the density", "program": "our DFT code", "known_error": "In our tests on over 100 crystals, our DFT code's and VASP's mean charges of an element differed by 0.01 e in the median, and by about 0.3 e at most, in perchlorates, where our DFT code's match a calculation with all the electrons."}, "notes": ["Sites are numbered by element in the order of the structure's list, and are given only where an element's atoms differ by 0.05 e or more.", "A Bader charge is not an oxidation state: in a salt it's usually smaller, and in an alloy it also counts how the atoms share the space.", "Our own script averages the atoms' charges, and gives any maximum of the density on a bond between two like atoms of a non-metal or metalloid to those atoms.", "Electrons between the atoms, as in an electride, count as an atom's unless the density has a maximum there.", "The remaining notes are on the crystal's structure and ground state.", "r²SCAN+U can choose the wrong magnetic order, or give one to a crystal that really has none."], "caution": "The crystal's structure or ground state is in some doubt; see the notes after the results.", "structure": {"cell": {"a": 7.066, "b": 6.257, "c": 7.472}, "sites": [["Ni", "4a", 0, 0, 0], ["Ni", "4c", 0.141, 0.25, 0.2765], ["P", "4c", 0.379, 0.25, 0.8616], ["O", "4c", 0.0525, 0.25, 0.5244], ["O", "4c", 0.1951, 0.25, 0.9766], ["O", "4c", 0.3977, 0.25, 0.36], ["O", "8d", 0.1321, 0.5557, 0.2336]], "relaxed_in": "r²SCAN+U (U = 2.4 eV on Ni)", "starting_structure": "a calculated one from the Materials Project"}, "values": {"mean_charges_e": {"Ni": 1.46, "P": 3.89, "O": -1.36}, "charges_of_unlike_sites_e": {"Ni1": 1.43, "Ni2": 1.5, "O1": -1.5, "O2": -1.47, "O3": -0.99, "O4": -1.43}, "mean_basin_volumes_Å3": {"Ni": 8.4, "P": 2.8, "O": 12.6}}, "ground_state": {"method": "r²SCAN+U", "program": "our DFT code", "energy_above_hull_meV_per_atom": 47, "magnetic_order": "ferromagnetic"}, "notes_on_the_results": {"notes": ["The remaining notes are on the crystal's structure and ground state.", "Another structure of this formula, one from the Materials Project in space group I4_1/amd, lies 14 meV per atom below the crystal.", "The gap depends on the magnetic order: on the k-points of the final runs in r²SCAN+U, an order with opposed spins at +6.3 meV per Ni has a gap of about 0.3 eV, where the given order has none.", "The crystal comes out as a metal with its U, which suits insulators: a U favours moments, and an order of charges or orbitals that would open a gap can be missed."]}, "run_times": {"this_property": ["Our DFT code, r²SCAN+U single point with Bader charges (32 atoms, 256 k-points, spin-polarised): 4.6 min on 16 vCPUs (Intel Xeon)."]}}